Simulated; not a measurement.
{"formula": "Cs2RbKV2O7", "space_group": "C2/m", "property": "refractive index and optical absorption", "method": {"name": "r²SCAN by independent particles, moved to HSE06's gap, without excitons, local fields, phonons or spin–orbit coupling", "program": "dft", "known_error": "In our tests on 54 crystals with direct gaps over 1.2 eV, it missed the refractive index measured below the gap by 3% on average, while Abbe numbers were about a quarter too high, and absorption near the edge was often only half the measured."}, "notes": ["The onsets share the error of HSE06's gap. In our tests on 35 oxides of early transition metals to which it gave over 4 eV, HSE06's gap was always wider than the measured one, mostly an edge of absorption, by 1.0 eV on average.", "The remaining notes are on the crystal's structure and ground state.", "In a chromate or an alkali metal's vanadate, the gap in r²SCAN can be too wide, as four were by 15 to 23% in our tests."], "structure": {"cell": {"a": 10.876, "b": 6.374, "c": 7.635, "beta": 102.39}, "sites": [["Cs", "4i", 0.3233, 0, 0.2951], ["Rb", "2a", 0, 0, 0], ["K", "2c", 0, 0, 0.5], ["V", "4i", 0.3744, 0, 0.7991], ["O", "2b", 0, 0.5, 0], ["O", "4i", 0.2298, 0, 0.8447], ["O", "8j", 0.1045, 0.2834, 0.3179]], "relaxed_in": "r²SCAN", "starting_structure": "a calculated one from the Open Quantum Materials Database"}, "values": {"refractive_index_at_long_wavelengths": 1.77, "electronic_permittivity": 3.14, "refractive_index_at_589_nm": 1.81, "refractive_index_at_589_nm_by_polarisation": {"at 35° from c": 1.74, "along b": 1.83, "at 22° from a": 1.84}, "birefringence_at_long_wavelengths": 0.094, "birefringence_at_589_nm": 0.099, "abbe_number": 31, "onset_of_direct_absorption_at_1_per_μm_eV": 5.26, "onset_above_band_gap_eV": 0.12, "onset_of_direct_absorption_at_10_per_μm_eV": 5.27, "direct_absorption_at_589_nm_per_μm": 0, "efficiency_of_an_ideal_solar_cell_0.5_μm_thick_by_direct_absorption_percent": 0.0}, "ground_state": {"method": "r²SCAN", "program": "dft", "energy_above_hull_meV_per_atom": 0, "magnetic_order": "none"}, "notes_on_the_results": {"notes": ["Every transition is moved up by 1.21 eV, which makes the least direct gap 5.26 eV, as in HSE06. The band gap in HSE06 is 5.14 eV, and without phonons nothing is absorbed between the two.", "The transition across r²SCAN's least direct gap, at Γ, is weak: its Kane energy 2|p|²/m is 0.37 eV, as a mean over polarisations. That is summed over the 2 transitions within about 0.03 eV of the lowest. The first transition at that point whose mean Kane energy is 1 eV or more lies 0.20 eV higher. But absorption is strong just above that gap, so the transition across the least direct gap doesn't describe the edge.", "The polarisations' onsets lie close together: their spread, from where one reaches 1 per μm to where all do, is 0.02 eV.", "Up to 12 eV, the mean ε₂, smoothed by 0.1 eV, has 5 peaks, of which the lowest in energy and the most prominent are 4.4 at 5.6 eV, 3.8 at 6.6 eV, 4.1 at 8.3 eV and 5.4 at 9.8 eV."]}, "run_times": {"this_property": ["HSE06 single point with band energies (13 atoms, 3×3×3 k-mesh, bands at 7 k-points): 11 s on 16 vCPUs (AMD EPYC).", "r²SCAN single point with independent-particle optics (13 atoms, 72 k-points, 36-point k-mesh for the optics, 113 bands, k·p interpolation between the k-points): 62 s on 4 vCPUs (Intel Xeon).", "r²SCAN single point with independent-particle optics (13 atoms, 72 k-points, 1 k-point for the optics, 37 empty bands): 29 s on 4 vCPUs (Intel Xeon).", "Together these used 9.0 vCPU-minutes."]}}